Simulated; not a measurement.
{"formula": "RbTaWO6", "space_group": "Ima2", "property": "lattice thermal conductivity", "of": {"temperature_K": 600}, "method": {"name": "the phonons' Boltzmann equation with three-phonon, four-phonon and isotope scattering, and wave-like tunnelling between branches, on forces from r²SCAN", "program": "The DFT code, phono3py 4.13 and FourPhonon 1.3, with our own scripts for the force constants", "known_error": "In our tests near 300 K, some in PBEsol, crystals that were too anharmonic for this method or had imaginary modes came out at 0.3 to 4 times the measured value."}, "notes": ["The crystal is taken as perfectly ordered, and any mixing of its elements on one kind of site, as in a solid solution, would usually lower the conductivity, and greatly if their masses differ widely.", "Wavevectors q are in the reciprocal axes of the conventional cell. After ≡ comes the shortest equivalent one.", "The values leave out spin–orbit coupling.", "The remaining notes are on the crystal's structure and ground state.", "In a wide-gap oxide of Ti, V, Nb, Ta, Mo or W, the gap in r²SCAN is typically 0 to 15% below the measured edge of absorption, by our tests."], "caution": "Some of these results are doubtful; see the notes after them.", "values": {"conductivity_W_per_m_K": null}, "structure": {"cell": {"a": 7.336, "b": 10.176, "c": 7.536}, "sites": [["Rb", "4b", 0.25, 0.1384, 0], ["Ta", "4a", 0, 0, 0.4301], ["W", "4b", 0.25, 0.7414, 0.21], ["O", "4b", 0.25, 0.0674, 0.4184], ["O", "4b", 0.25, 0.6793, 0.4293], ["O", "8c", 0.0691, 0.6285, 0.1109], ["O", "8c", 0.0692, 0.6294, 0.7408]], "relaxed_in": "r²SCAN", "starting_structure": "a guess, made by putting other elements into another crystal's structure, and relaxing or resizing it with learned potentials"}, "ground_state": {"method": "r²SCAN", "program": "dft", "energy_above_hull_meV_per_atom": 0, "magnetic_order": "none"}, "notes_on_the_results": {"notes": ["The conductivity isn't settled, since at 600 K the calculated widths of its phonons are on average 8.0% of their frequencies, and we trust this perturbation theory only up to 8%. The fitted force constants give no imaginary phonon.", "The solution itself came to 1.43 W/(m K), as a mean over directions. That and the figures below may be far off, and count as no values. In our tests, crystals that were too anharmonic mostly came out at 0.4 to 0.9 times their measured conductivities, but CuI at 4 times. The force constants were fitted to the forces in 78 randomly displaced supercells, with Born charges found by perturbation theory with r²SCAN.", "By direction, the solution came to 1.52 W/(m K) along a, 1.45 along b and 1.31 along c.", "The heat capacity is 2.44 MJ/(m³ K). In displacements as large as classical thermal motion's, the cubic forces are 21% of the harmonic ones. The strongest bonds set that figure, which says little of a loosely held atom. Over all the modes, most of which carry little heat, the phonons' widths are on average 8.0% of their frequencies. Four-phonon collisions make 24% of the scattering of those that carry the heat.", "Half of the heat is carried by phonons below 95 cm⁻¹, and nine tenths below 408, in a spectrum that reaches 975. Half is carried by free paths of over 1.4 nm, in modes that hold 5.3% of the heat capacity. Half is carried by phonons that are faster than 2.3 km/s, and half by those that live longer than 0.54 ps. These medians follow whichever modes still carry the heat, so more scattering can raise them.", "By frequency, in steps of 100 cm⁻¹ from zero, the shares of the heat are 55, 21, 8, 5, 3, 1 and 1%, with 5% above 700. By branch, counted from the lowest at each wavevector, the first 6 carry 7, 5, 4, 1, 1 and 1%, and the other 48 together 81%.", "These are the 8 modes with the largest shares of the heat on this mesh of 350 wavevectors, each with its number of equivalent wavevectors, its frequency, speed and lifetime, and their joint share: branch 2 at q = (1/7, 0, 0), ×2, 22 cm⁻¹, 3.0 km/s, 8.5 ps, 1.5%; branch 1 at q = (1/7, 1/5, 0), ×4, 25 cm⁻¹, 2.8 km/s, 4.9 ps, 1.4%; branch 3 at q = (0, 1/5, 0), ×2, 33 cm⁻¹, 3.9 km/s, 4.0 ps, 1.2%; branch 2 at q = (0, 1/5, 0), ×2, 24 cm⁻¹, 3.3 km/s, 5.5 ps, 1.2%; branch 9 at q = (1/7, 2/5, 1/5), ×8, 67 cm⁻¹, 3.6 km/s, 1.3 ps, 1.0%; branch 3 at q = (1/7, 0, 0), ×2, 34 cm⁻¹, 3.9 km/s, 2.9 ps, 0.9%; branch 1 at q = (1/7, 0, 0), ×2, 19 cm⁻¹, 2.9 km/s, 5.0 ps, 0.8%; branch 1 at q = (0, 1/5, 0), ×2, 22 cm⁻¹, 2.7 km/s, 5.3 ps, 0.8%. The modes nearest Γ also stand for the longer waves that the mesh misses, so their shares, and those of the lowest frequencies, depend on the mesh. The four-phonon rates are sampled at random, so the lifetime and share of a mode that is scattered mostly that way can be far off.", "It would be 22% higher without four-phonon scattering, the same with one isotope of each element, and 1% lower by relaxation times, which treat every collision as resisting the flow. Tunnelling between modes gives 53% of it, or 0.76 W/(m K), which is left out of the shares of the heat above. Our own correction for the longest sound waves, which phono3py's mesh samples poorly, gives 2% of the conductivity. In grains of 100 nm, whose walls scatter every phonon, it is 1.41 W/(m K), or 99% as much. That includes 0.76 W/(m K) of tunnelling, which was calculated again with the walls' scattering added to the modes' widths. Of the heat in those grains, tunnelling aside, half is carried below 96 cm⁻¹ and nine tenths below 415, and the lowest three branches carry 15%. With tunnelling, the conductivity within such a grain is 1.50 W/(m K) along a, 1.43 along b and 1.30 along c. Tunnelling isn't calculated again for the mean values without four-phonon scattering and with one isotope of each element, but is held at 0.76 W/(m K).", "By the fitted force constants, the lowest optical mode at Γ is 39 cm⁻¹, with 76% of its kinetic energy on Ta and 19% on W; and the lowest mode of the waves that double the cell, at the zone-boundary point q = (0, 0, 1) ≡ (0, 1, 0), is 30 cm⁻¹, with 61% of its kinetic energy on Ta, 21% on O and 18% on Rb. Under 40 cm⁻¹ the fit can be off by tens of cm⁻¹, and can hide a weak instability. A mode can be low because its atoms are heavy, so these shares needn't show which atom is held most loosely.", "At 600 K its phonons are strongly damped. Heat then also shifts their frequencies, which is left out, and can change the value by a third or more.", "A separate calculation of its harmonic spectrum, by frozen waves, found no imaginary mode at its own wavevectors."]}, "run_times": {"this_property": ["Drawing of randomly displaced supercells: 2 s on 4 vCPUs (AMD EPYC).", "r²SCAN single point, 58 runs: from 5 s (72 atoms, 4 k-points) to 46 s (90 atoms, 9 k-points) on 16 vCPUs, summing to 13 min.", "r²SCAN single point, 24 runs: from 19 s (54 atoms, 4 k-points) to 45 s (72 atoms, 2 k-points) on 4 vCPUs (Intel Xeon), summing to 13 min.", "r²SCAN DFPT permittivity and Born charges with their ground state (18 atoms, 45 k-points, further k-points of its own for the field's response): 23 s on 16 vCPUs (Intel Xeon).", "phono3py and FourPhonon, phonon Boltzmann transport with three-phonon scattering and randomly sampled four-phonon processes, after a fit of force constants to given forces (18 atoms, 350 three-phonon q-points): 2.8 min on 16 vCPUs (AMD EPYC).", "Together these used 5.2 vCPU-hours."]}}